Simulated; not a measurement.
{"formula": "NaHf2N3", "space_group": "Cmcm", "property": "effective masses", "method": {"name": "r²SCAN without spin–orbit coupling or phonons, as the bare bands' conductivity masses, averaged over each edge's carriers at 300 K", "program": "The DFT code and BoltzTraP2 26.3.1", "known_error": "In our tests against HSE06 with spin–orbit coupling, r²SCAN's mean masses were 8% off for the electrons of 12 semiconductors and 13% off for the holes of nine, which were mostly too light."}, "notes": ["A carrier's mass is the harmonic mean over directions.", "The distance to the next band is the least at one k-point, among the states within 0.1 eV of the edge."], "values": {"electron_mass_mₑ": 0.32, "electron_masses_by_direction_mₑ": {"along b": 0.21, "along c": 0.24, "along a": 2.5}, "electron_density_of_states_mass_mₑ": 0.47, "effective_density_of_conduction_states_at_300_K_per_cm3": 8.2e+18, "conduction_bottom_at": "Γ", "distance_to_the_next_conduction_band_eV": 1.85, "hole_mass_mₑ": 0.36, "hole_masses_by_direction_mₑ": {"along c": 0.21, "along b": 0.27, "along a": 27}, "hole_density_of_states_mass_mₑ": 0.99, "effective_density_of_valence_states_at_300_K_per_cm3": 2.5e+19, "valence_top_at": "Γ", "distance_to_the_next_valence_band_eV": 0.12}, "structure": {"cell": {"a": 11.217, "b": 6.988, "c": 4.432}, "sites": [["Na", "4c", 0, 0.133, 0.25], ["Hf", "8g", 0.1646, 0.6632, 0.25], ["N", "4c", 0, 0.7732, 0.25], ["N", "8g", 0.1915, 0.3588, 0.25]], "relaxed_in": "r²SCAN", "starting_structure": "a calculated one, made by putting other elements into a structure from the Materials Project or the Crystallography Open Database and relaxing it with the learned potential PET-OMat"}, "ground_state": {"method": "r²SCAN", "program": "dft", "energy_above_hull_meV_per_atom": 100, "magnetic_order": "none"}, "notes_on_the_results": {"notes": ["The remaining notes are on the crystal's structure and ground state.", "The crystal lies 100 meV per atom above another structure of this formula, one built by analogy with a form of PrHf₂N₃, in space group P-3m1.", "At its size, the gap in r²SCAN is typically 20 to 40% too narrow, by our tests, and can be under half the real one."]}, "run_times": {"this_property": ["r²SCAN single point with band energies (12 atoms, 48 k-points, bands at 60 k-points): 21 s on 4 vCPUs (Intel Xeon).", "r²SCAN single point with band energies, 5 runs (12 atoms, 48 k-points): from 12 s (bands at 251 k-points) to 19 s (bands at 320 k-points) on 16 vCPUs (Intel Xeon), summing to 81 s.", "BoltzTraP2, band interpolation and Boltzmann transport (12 atoms, 4 bands, 799 irreducible k-points): 36 s on 4 vCPUs (AMD EPYC).", "Together these used 25 vCPU-minutes."]}}